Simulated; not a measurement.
{"formula": "Zr3TiN4", "space_group": "Pm-3m", "property": "phonon spectrum", "method": {"name": "harmonic phonons by finite displacements in r²SCAN", "program": "The DFT code for the forces and phonopy 4.13 for the interpolation, with our own scripts for the force constants and sums", "known_error": "Our tests against measurement had no spectrum whose electrons changed their state."}, "notes": ["Those differ slightly, which adds to the error of any difference between the runs, and can by itself fail a check."], "caution": "Some of these results are doubtful; see the notes after them.", "structure": {"cell": {"a": 4.517}, "sites": [["Zr", "3c", 0, 0.5, 0.5], ["Ti", "1a", 0, 0, 0], ["N", "1b", 0.5, 0.5, 0.5], ["N", "3d", 0.5, 0, 0]], "relaxed_in": "r²SCAN", "starting_structure": "an ordered model of a disordered alloy, made by putting other elements into a structure from the Materials Project or the Crystallography Open Database and relaxing it with the learned potential PET-OMat"}, "values": {"has_imaginary_modes": null, "highest_frequency_cm-1": null, "mean_frequency_cm-1": null, "zero_point_energy_meV_per_atom": null, "vibrational_entropy_J_per_K_mol_atoms": null, "isochoric_heat_capacity_J_per_K_mol_atoms": null}, "ground_state": {"method": "r²SCAN", "program": "dft", "energy_above_hull_meV_per_atom": 63, "magnetic_order": "antiferromagnetic", "kind_of_order_is_decided_in_this_method": false}, "notes_on_the_results": {"notes": ["The spectrum isn't settled, since shifts of the atoms by about 0.003 Å changed the energy or the moments by more than harmonic forces allow.", "So the following numbers, which the forces give all the same, don't count as values. They may be far off, and show neither that the crystal is stable nor that it would distort. They were found by frozen waves at 6 distinct wavevectors, interpolated by phonopy from a superlattice that is at least 9 Å across. Its magnetic state has less symmetry than its space group, as has any distortion that comes with it, which can split modes, and where it makes two kinds of one named point, the softer is listed. The lowest mode is 105 cm⁻¹ at M.", "At Γ the optical modes are at 197 (×2), 197, 219 (×2), 219, 246 (×2), 247, 390, 391 (×2), 502 (×2), 502, 516, 517 (×2), 527 and 528 (×2) cm⁻¹. The whole spectrum's top is 550 cm⁻¹.", "On the zone's boundary, where a wave doubles the cell, the lowest mode at each point is 105 cm⁻¹ at M, 110 cm⁻¹ at R and 120 cm⁻¹ at X. The softest has 83% of its kinetic energy on Ti and 17% on Zr. Ti moves furthest.", "The sums over the zone give a mean frequency of 333 cm⁻¹, a zero-point energy of 62.0 meV per atom, and at 298 K an entropy of 19.2 and a heat capacity of 19.7 J/(K·mol of atoms). The lowest gap in the spectrum runs from 254 to 349 cm⁻¹.", "The remaining notes are on the crystal's structure and ground state.", "The magnetic order is undecided, since the lowest states are too close to rank with confidence. Only some starts reach its moments, and DFT often gives such a metal moments that the real one lacks, so this one's may not be real."]}, "run_times": {"this_property": ["r²SCAN single point, 25 runs (spin-polarised): from 16 s (16 atoms, 512 k-points) to 8.8 min (32 atoms, 256 k-points) on 16 vCPUs, summing to 59 min.", "r²SCAN single point, 3 runs (32 atoms, 256 k-points, spin-polarised): 14 to 17 min each on 32 vCPUs (AMD EPYC), summing to 44 min.", "r²SCAN single point (32 atoms, 256 k-points, spin-polarised): 4.7 min on 16 vCPUs (AMD EPYC).", "r²SCAN single point, with its SCF unconverged, 2 runs (32 atoms, 256 k-points, spin-polarised): 14 to 15 min each on 16 vCPUs (AMD EPYC).", "phonopy, phonon spectrum and thermal properties from given force constants (8 atoms): 2 s on 4 vCPUs (Intel Xeon).", "Together these used 48 vCPU-hours."]}}